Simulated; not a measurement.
{"molecule": "Cu(CO)3", "what": "How tricarbonylcopper ionises, takes up an electron and breaks into ions, in the gas", "formula": "C3CuO3", "ligands": {"CO": "carbonyl"}, "about": "Each species is calculated as one molecule in vacuum, in its lowest form found. Molecules are chosen to fill series, and some have never been made.", "series": ["The ions of M(CO)3, in the gas", "The ions of Cu(CO)ₙ, in the gas", "Ions by the loss of CO from M(CO)3, in the gas", "Ions by the loss of CO from Cu(CO)ₙ, in the gas"], "method": {"program": "PySCF 2.15.1, with density fitting. Our own code converges most of its orbitals, by direct minimisation, moves the atoms, and does some of its sums in a faster order.", "structures": "Relaxed in ωB97X-D3(BJ) and def2-TZVP (def2-SVP on C and H past 12 atoms), with core potentials beyond Kr, and with diffuse s and p functions for an anion. Differences of its forces gave the harmonic vibrations. Hirshfeld's charges and spins rest on spherical, spin-restricted Hartree–Fock atoms in their ground configurations, with fractional fillings.", "search": "A neutral's shapes, conformers and spins were searched with the learned potential OrbMol-v2, and then with DFT. Each ion was relaxed in its likely spins, first in def2-SVP, from the neutral's structure, from forms that the potential proposed and, with up to 8 atoms, from stretched and bent ones. It's the lowest form that any start reached, even if its bonds changed. Other isomers weren't searched for, and may lie lower.", "energies": "Differences of single points on those structures, with all electrons and scalar relativity (X2C), in x2c-TZVPPall with diffuse s, p and d functions (on H, x2c-TZVPall with a diffuse s). Each electronic state is the lowest found in ωB97X-D3(BJ), and the other methods start from it. Open shells are unrestricted, and so is a singlet where that was found to lower it. The main method is ωB97M-V, whose VV10 term is added after convergence, and B2GP-PLYP is a double hybrid. Each species has the spin that is lowest in ωB97M-V, unless all three other functionals put another lower. PBE0, and r²SCAN more so, tend to spread a hole or an extra electron too widely, which makes such ions too stable. An anion counts only if it holds its electron, in ωB97M-V and at its own structure, since the energy of one that doesn't depends on the basis.", "CCSD(T)": "On BHandHLYP's determinant of the same state, in x2c-QZVPPall with diffuse s to f functions (on H, x2c-TZVPPall with diffuse s and p). The empty orbitals are cut to the natural ones with fillings over about 10⁻⁴, and MP2 adds the rest. The valence is correlated, with the outer core of groups 1 to 12 and the filled d shell of groups 13 and 14. It isn't extrapolated to a complete basis.", "shared_terms": "Every method's value includes the same spin–orbit shift, from two-component X2C with Boettger's screening, in a split-valence basis, with 30% exact and 70% non-collinear Slater exchange, whose spin part is scaled where a transition metal's spin would otherwise change. In tests that scaling itself lowered a state by up to 0.14 eV (2% of an ionisation energy), and which states had it isn't recorded. The shift can also miss much of a degenerate level's lowering, which matters most in small radicals of heavy metals. Adiabatic values and thresholds are for 0 K, with the same unscaled zero-point energies. Vertical ones have none. An affinity is positive where the anion lies below the neutral.", "neutrals_whose_search_was_refined_in_PBE0-D3(BJ)_in_dft": ["CO"]}, "checks_against_measurements": ["On 24 measured vertical ionisation energies of transition metals' compounds (d⁰ and d¹⁰ halides and oxides, metallocenes and two carbonyls), ωB97M-V is off by a mean of 0.22 eV (2.3%), which passes the limit of 5% that was set beforehand, as do its trends. It had no case like this one, so this counts as unchecked.", "On 23 measured adiabatic ionisation energies of transition metals' compounds (small oxides, carbonyls, Cp compounds and three monofluorides), ωB97M-V is off by a mean of 0.22 eV (2.9%), which passes the limit of 5% that was set beforehand, as do its trends. It had no case like this one, so this counts as unchecked.", "On 36 measured adiabatic electron affinities of transition metals' compounds (mostly oxides and carbonyls, with only two halides), ωB97M-V is off by a mean of 0.20 eV (9.8%), which passes the limit of 12% that was set beforehand, as do its trends. It had no case like this one, so this counts as unchecked.", "On 14 measured vertical detachment energies (two thirds of them of metal halides' closed-shell anions), ωB97M-V is off by a mean of 0.13 eV (2.7%), but that is too few to judge. It gave no value for 1 more. Its mean signed error is -2.0%, and its largest is 0.22 eV. Its differences between related molecules are 17% off, and 5 of the 5 that are clearly not zero have the right sign. The other methods' mean errors are PBE0-D3(BJ) 11.1% on 14, r²SCAN-D4 15.0% on 14, B2GP-PLYP-D3(BJ) 5.4% on 14, CCSD(T) 1.2% on 14.", "On 16 measured thresholds of dissociative ionisation (of halomethanes, three hydrides and three carbonyls), ωB97M-V is off by a mean of 0.25 eV (2.1%), which passes the limit of 3% that was set beforehand, as do its trends. It had no case like this one, so this counts as unchecked.", "Vertical affinities and the other thresholds have no check of their own."], "check_of_the_search": "120 of these molecules, of up to 25 atoms, were drawn at random and calculated again from other starts, with twice the search. Of 63 main-group ones, 59 kept their ionisation energies and adiabatic affinity within 0.05 eV (about 0.5% of an ionisation energy), and in 1 a value changed by over 0.2 eV or only one search found the ion. Of 57 with a transition metal, 54 kept their ionisation energies and adiabatic affinity within 0.05 eV (about 0.5% of an ionisation energy), and in none a value changed by over 0.2 eV or only one search found the ion.", "check_in_a_second_code": "Psi4 1.11 repeated ωB97M-V's single points for 56 small molecules drawn at random, from its own first guess and with no search for the electronic state. Of 99 adiabatic ionisation energies and affinities, 88 agree within 0.02 eV (about 0.2% of an ionisation energy, or 1% of an affinity), and 9 differ by over 0.1 eV. In 8 of those Psi4's total energies are the higher, as they would be if it stopped in a higher state. The median difference is 0.3 meV. ", "ionisation": {"vertical_ionisation_energy": {"eV": {"ωB97M-V": 6.04, "PBE0-D3(BJ)": 6.43, "r²SCAN-D4": 6.68, "B2GP-PLYP-D3(BJ)": 6.12, "CCSD(T)": 5.93}, "agreement": "They agree on its sign, and span 0.75 eV (12% of ωB97M-V's).", "of_which_eV": {"spin–orbit": 0.0}}, "adiabatic_ionisation_energy": {"eV": {"ωB97M-V": 5.84, "PBE0-D3(BJ)": 6.31, "r²SCAN-D4": 6.74, "B2GP-PLYP-D3(BJ)": 6.11, "CCSD(T)": 5.91}, "agreement": "They agree on its sign, and span 0.90 eV (15% of ωB97M-V's).", "of_which_eV": {"zero-point": 0.0, "spin–orbit": 0.0}}, "the_ion's_relaxation_from_the_neutral's_structure_in_ωB97M-V_eV": -0.2, "the_orbital_that_is_emptied_in_ωB97M-V": {"percent_on": {"C 2p": 62, "O 2p": 24, "beyond the free atoms' filled and partly filled shells": 14}, "rms_radius_Å": 2.2, "without_that_electron_it_is_a": "singlet"}}, "attachment": {"vertical_electron_affinity": {"eV": {"ωB97M-V": 0.66, "PBE0-D3(BJ)": 0.84, "r²SCAN-D4": 1.01, "B2GP-PLYP-D3(BJ)": 0.86, "CCSD(T)": 0.8}, "agreement": "They agree on its sign, and span 0.35 eV (53% of ωB97M-V's).", "of_which_eV": {"spin–orbit": 0.0}}, "adiabatic_electron_affinity": {"eV": {"ωB97M-V": 0.76, "PBE0-D3(BJ)": 0.98, "r²SCAN-D4": 1.23, "B2GP-PLYP-D3(BJ)": 1.08, "CCSD(T)": 1.0}, "agreement": "They agree on its sign, and span 0.47 eV (62% of ωB97M-V's).", "of_which_eV": {"zero-point": 0.0, "spin–orbit": 0.0}}, "anion's_vertical_detachment_energy": {"eV": {"ωB97M-V": 0.86, "PBE0-D3(BJ)": 1.05, "r²SCAN-D4": 1.21, "B2GP-PLYP-D3(BJ)": 1.08, "CCSD(T)": 1.01}, "agreement": "They agree on its sign, and span 0.35 eV (41% of ωB97M-V's).", "of_which_eV": {"spin–orbit": 0.0}}, "the_ion's_relaxation_from_the_neutral's_structure_in_ωB97M-V_eV": -0.1, "the_extra_electron's_orbital_in_the_relaxed_anion_in_ωB97M-V": {"percent_on": {"C 2p": 64, "O 2p": 23, "beyond the free atoms' filled and partly filled shells": 13}, "rms_radius_Å": 2.4, "without_that_electron_it_is_a": "doublet"}}, "breaking": {"a_threshold_is": "The least energy that an electron has to bring, for two parts at rest in their lowest forms. An ion can appear later than that, since no barrier or rate of breaking is calculated, and attachment happens only at the molecule's resonances, which aren't calculated either. A negative threshold means that the step gives out energy. To break a bond into neutrals or an ion pair, an electron usually has to excite the molecule first, which can take several eV more than the energy given. Only the breaks that are listed were calculated, and another, such as one within a ligand or the loss of H2 or HX, may need less.", "breaks": [{"parts": [{"species": "Cu(CO)2", "name": "dicarbonylcopper", "spins": {"Cu(CO)2": "doublet", "Cu(CO)2⁺": "singlet", "Cu(CO)2⁻": "triplet"}, "in_ωB97M-V_eV": {"adiabatic ionisation energy": 5.82, "adiabatic electron affinity": 0.66}}, {"species": "CO", "name": "carbon monoxide", "spins": {"CO": "singlet", "CO⁺": "doublet"}, "in_ωB97M-V_eV": {"adiabatic ionisation energy": 14.21}, "notes": ["No form of CO⁻ was found that holds its electron and lies less than 1 eV above CO, in ωB97X-D3(BJ) and without zero-point energy."]}], "thresholds": [{"bond dissociation energy at 0 K": "Cu(CO)3 → Cu(CO)2 + CO", "eV": {"ωB97M-V": 0.83, "PBE0-D3(BJ)": 0.98, "r²SCAN-D4": 1.24, "B2GP-PLYP-D3(BJ)": 1.06, "CCSD(T)": 0.88}, "agreement": "They agree on its sign, and span 0.41 eV (49% of ωB97M-V's).", "of_which_eV": {"zero-point": -0.07, "spin–orbit": 0.0}}, {"dissociative ionisation": "e⁻ + Cu(CO)3 → Cu(CO)2⁺ + CO + 2 e⁻", "eV": {"ωB97M-V": 6.64, "PBE0-D3(BJ)": 7.23, "r²SCAN-D4": 7.86, "B2GP-PLYP-D3(BJ)": 7.05, "CCSD(T)": 6.7}, "agreement": "They agree on its sign, and span 1.22 eV (18% of ωB97M-V's).", "of_which_eV": {"zero-point": -0.05, "spin–orbit": 0.0}, "dissociation_energy_of_Cu(CO)3⁺_into_these_in_ωB97M-V_eV": 0.8}, {"dissociative ionisation": "e⁻ + Cu(CO)3 → Cu(CO)2 + CO⁺ + 2 e⁻", "eV": {"ωB97M-V": 15.04, "PBE0-D3(BJ)": 14.96, "r²SCAN-D4": 15.07, "B2GP-PLYP-D3(BJ)": 15.08, "CCSD(T)": 14.88}, "agreement": "They agree on its sign, and span 0.20 eV (1% of ωB97M-V's).", "of_which_eV": {"zero-point": -0.06, "spin–orbit": 0.0}, "dissociation_energy_of_Cu(CO)3⁺_into_these_in_ωB97M-V_eV": 9.2}, {"dissociative attachment": "e⁻ + Cu(CO)3 → Cu(CO)2⁻ + CO", "eV": {"ωB97M-V": 0.17, "PBE0-D3(BJ)": 0.03, "r²SCAN-D4": 0.06, "B2GP-PLYP-D3(BJ)": 0.14, "CCSD(T)": 0.04}, "agreement": "They leave its sign open, as one is within 0.05 eV of zero, and span 0.14 eV (82% of ωB97M-V's).", "of_which_eV": {"zero-point": -0.08, "spin–orbit": 0.0}, "dissociation_energy_of_Cu(CO)3⁻_into_these_in_ωB97M-V_eV": 0.93}, {"ion pair": "e⁻ + Cu(CO)3 → Cu(CO)2⁻ + CO⁺ + e⁻", "eV": {"ωB97M-V": 14.38, "PBE0-D3(BJ)": 14.01, "r²SCAN-D4": 13.89, "B2GP-PLYP-D3(BJ)": 14.17, "CCSD(T)": 14.04}, "agreement": "They agree on its sign, and span 0.49 eV (3% of ωB97M-V's).", "of_which_eV": {"zero-point": -0.08, "spin–orbit": 0.0}}]}], "notes": ["In ωB97M-V the lowest dissociative ionisation here is e⁻ + Cu(CO)3 → Cu(CO)2⁺ + CO + 2 e⁻, at 6.64 eV. It's the lowest in the other methods too."]}, "structures": [{"species": "Cu(CO)3", "spin": "doublet", "⟨S²⟩_in_ωB97M-V": 0.76, "starts_relaxed": {"by the learned potential": 16, "by DFT": 6}, "in_ωB97X-D3(BJ)": {"parts": [{"part": "Cu", "count": 1, "Hirshfeld_charge_e": 0.33, "Hirshfeld_spin": 0.23}, {"part": "CO", "count": 3, "distances_Å": {"Cu–C": 1.863}, "Hirshfeld_charge_e": -0.11, "Hirshfeld_spin": 0.26}], "angles_degrees": {"C–Cu–C": [120]}, "zero_point_energy_eV": 0.605, "harmonic_wavenumbers_cm⁻¹": "56 57 60 296 312 313 330 362 386 387 439 440 2060 2061 2208", "atoms_Å": "Cu 0.000 0.000 0.000; C 0.891 -1.072 -1.236; O 1.433 -1.726 -1.991; C -0.048 1.848 -0.226; O -0.078 2.976 -0.364; C -0.848 -0.782 1.464; O -1.366 -1.260 2.356"}}, {"species": "Cu(CO)3⁺", "spin": "singlet", "starts_relaxed": {"by the learned potential": 20, "by DFT": 6}, "in_ωB97X-D3(BJ)": {"parts": [{"part": "Cu", "count": 1, "Hirshfeld_charge_e": 0.52}, {"part": "CO", "count": 3, "distances_Å": {"Cu–C": 1.976}, "Hirshfeld_charge_e": 0.16}], "angles_degrees": {"C–Cu–C": [120]}, "zero_point_energy_eV": 0.609, "harmonic_wavenumbers_cm⁻¹": "58 58 62 252 253 263 275 295 296 322 352 352 2323 2324 2342", "atoms_Å": "Cu 0.000 0.000 0.000; C 0.954 -1.128 -1.313; O 1.494 -1.764 -2.054; C -0.067 1.961 -0.240; O -0.104 3.068 -0.376; C -0.894 -0.836 1.553; O -1.399 -1.309 2.428"}}, {"species": "Cu(CO)3⁻", "spin": "singlet", "spins_relaxed": ["singlet", "triplet"], "starts_relaxed": {"by the learned potential": 32, "by DFT": 13}, "in_ωB97X-D3(BJ)": {"parts": [{"part": "Cu", "count": 1, "Hirshfeld_charge_e": 0.09}, {"part": "CO", "count": 3, "distances_Å": {"Cu–C": 1.824}, "Hirshfeld_charge_e": -0.36}], "angles_degrees": {"C–Cu–C": [120]}, "zero_point_energy_eV": 0.609, "harmonic_wavenumbers_cm⁻¹": "53 58 76 318 383 384 386 403 417 418 483 483 1961 1962 2040", "atoms_Å": "Cu 0.000 0.000 0.000; C 0.903 -1.037 -1.199; O 1.477 -1.695 -1.958; C 0.044 1.818 -0.152; O 0.071 2.970 -0.250; C -0.941 -0.779 1.355; O -1.537 -1.273 2.214"}}], "run_times": ["search over shapes, conformers and spins, with the learned potential OrbMol-v2, 2 runs (5 to 7 atoms): 14 to 17 s each on 4 vCPUs (AMD EPYC, Intel Xeon).", "ωB97X-D3(BJ) relaxations of a neutral species, with its vibrations, and its single points in four functionals and with spin–orbit coupling, and its ions at that structure, its Hartree–Fock orbitals and its dipole in small fields, in PySCF (7 atoms): 938 s on 8 vCPUs (AMD EPYC).", "CCSD(T) in a quadruple-zeta basis, in PySCF, 6 runs (7 atoms): 288 to 1,863 s each on 32 vCPUs (AMD EPYC, Intel Xeon).", "search over the ions' shapes, conformers and spins, with the learned potential OrbMol-v2, 2 runs (5 to 7 atoms): 21 to 40 s each on 4 vCPUs (AMD EPYC).", "ωB97X-D3(BJ) relaxations of a cation, with its vibrations, and its single points in four functionals and with spin–orbit coupling, in PySCF (7 atoms): 378 s on 8 vCPUs (Intel Xeon).", "ωB97X-D3(BJ) relaxations of an anion, with its vibrations, and its single points in four functionals and with spin–orbit coupling, in PySCF (7 atoms): 1,551 s on 8 vCPUs (Intel Xeon).", "ωB97X-D3(BJ) relaxations of a neutral species, with its vibrations, and its single points in four functionals and with spin–orbit coupling, and its ions at that structure, its Hartree–Fock orbitals and its dipole in small fields, in PySCF, 2 runs (2 to 5 atoms): 21 to 797 s each on 4 vCPUs (AMD EPYC).", "CCSD(T) in a quadruple-zeta basis, in PySCF, 6 runs (5 atoms): 102 to 1,066 s each on 16 vCPUs (AMD EPYC).", "ωB97X-D3(BJ) relaxations of a cation, with its vibrations, and its single points in four functionals and with spin–orbit coupling, in PySCF, 2 runs (2 to 5 atoms): 26 to 172 s each on 4 vCPUs (AMD EPYC).", "ωB97X-D3(BJ) relaxations of an anion, with its vibrations, and its single points in four functionals and with spin–orbit coupling, in PySCF (5 atoms): 561 s on 4 vCPUs (AMD EPYC).", "CCSD(T) in a quadruple-zeta basis, in PySCF, 2 runs (2 atoms): 7 to 11 s each on 4 vCPUs (AMD EPYC).", "ωB97X-D3(BJ) relaxations of an anion, in PySCF (2 atoms): 14 s on 4 vCPUs (AMD EPYC)."]}